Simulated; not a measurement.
{"material": "amorphous Zr₄₇Al₃₁Hf₁₁Y₁₁ oxynitride with 45% N", "nominal_atomic_percent": {"Al": 12.6, "Hf": 4.47, "N": 26.72, "O": 32.65, "Y": 4.47, "Zr": 19.1}, "how_its_cells_were_made": "The learned potential PET-MAD-S 1.6 cooled 6 melts of about 100 atoms (starting temperature 3600 to 4300 K) at 79 to 95 K/ps, with its pressure corrected to DFT's, to 45% of their starting temperature, and then to 300 K in a few ps. VASP, in r²SCAN+rVV10 without spin, then relaxed each glass's atoms and volume at 0 K. Springs kept the hot anions from pairing. So fast a quench leaves more disorder than a real glass has, and the composition may really crystallise or unmix.", "cell": "Number 2 of 6. One cell's values scatter about the glass's.", "atoms_in_the_cell": {"Al": 12, "Hf": 4, "N": 27, "O": 33, "Y": 5, "Zr": 20}, "structure": {"method": "A learned potential's quench, last relaxed in r²SCAN+rVV10 by our DFT code.", "cubic_cell_side_angstrom": 10.89, "positions_angstrom": {"Al": [[9.26, 9.01, 8.73], [7.3, 0.1, 6.68], [2.01, 2.08, 8.9], [2.8, 8.25, 6.11], [9.59, 4.55, 9.37], [1.02, 2.95, 6.14], [7.24, 10.45, 10.7], [7.47, 3.32, 7.37], [9.79, 10.44, 0.29], [7.58, 5.65, 4.92], [5.51, 2.16, 5.59], [4.57, 3.09, 8.44]], "Hf": [[1.53, 10.33, 2.0], [7.9, 10.46, 3.31], [4.06, 10.68, 7.29], [6.1, 8.42, 8.36]], "N": [[9.0, 3.03, 8.4], [5.77, 6.05, 4.7], [8.85, 0.66, 10.03], [8.41, 9.77, 1.37], [3.82, 4.41, 9.53], [8.95, 6.93, 4.78], [7.73, 8.85, 9.73], [7.23, 1.88, 6.22], [0.51, 6.29, 3.68], [9.33, 6.8, 1.38], [3.78, 8.43, 4.3], [5.52, 9.48, 0.4], [2.05, 9.88, 7.02], [6.44, 8.18, 2.85], [3.73, 1.47, 8.68], [8.98, 10.35, 7.37], [0.17, 5.56, 9.11], [7.13, 9.86, 5.19], [4.52, 8.6, 6.86], [2.41, 6.33, 6.69], [1.67, 0.26, 3.97], [3.7, 7.69, 1.72], [7.1, 7.61, 6.88], [1.97, 2.8, 2.3], [10.79, 1.49, 6.11], [5.46, 6.98, 9.77], [0.02, 0.51, 1.33]], "O": [[10.58, 9.19, 10.01], [7.16, 3.44, 1.0], [6.83, 6.01, 1.32], [2.15, 7.49, 9.64], [1.67, 3.38, 7.73], [8.01, 5.12, 10.02], [6.43, 1.14, 0.1], [8.14, 1.55, 3.21], [4.41, 2.36, 1.28], [1.56, 5.26, 1.14], [5.15, 2.75, 3.94], [9.74, 9.64, 4.22], [4.68, 4.99, 1.16], [3.47, 0.13, 2.14], [0.86, 8.44, 2.07], [2.37, 3.21, 4.96], [0.84, 0.71, 8.91], [3.19, 5.49, 3.5], [6.34, 3.31, 8.88], [4.9, 3.43, 6.71], [7.9, 4.53, 3.51], [7.97, 4.5, 6.19], [6.08, 10.56, 7.92], [10.25, 3.63, 2.67], [10.05, 7.96, 7.49], [2.3, 10.03, 0.11], [6.02, 0.21, 2.76], [0.02, 4.2, 5.37], [1.16, 8.3, 5.12], [4.29, 0.88, 5.58], [1.69, 2.69, 10.51], [3.76, 9.66, 9.15], [9.69, 3.57, 0.11]], "Y": [[3.93, 4.99, 5.52], [9.01, 2.92, 4.74], [4.23, 0.5, 10.79], [0.1, 6.39, 6.07], [0.41, 6.86, 0.12]], "Zr": [[5.24, 6.32, 2.68], [7.43, 7.94, 0.82], [8.63, 4.83, 1.63], [0.28, 2.46, 1.13], [5.9, 5.13, 10.35], [10.0, 7.68, 3.17], [7.9, 2.46, 10.21], [4.82, 9.38, 2.52], [2.3, 7.37, 3.3], [2.15, 5.51, 8.58], [8.67, 8.57, 6.01], [0.58, 10.44, 5.43], [1.64, 9.57, 9.06], [4.0, 8.13, 10.64], [6.18, 2.15, 2.24], [3.12, 1.65, 3.62], [1.15, 4.39, 3.48], [5.76, 8.16, 5.28], [3.06, 3.92, 0.72], [9.92, 1.16, 8.04]]}}, "density": {"method": "The volume that VASP's r²SCAN+rVV10 gave after the learned potential's quench.", "known_error": "It was 4% from the measured density (root mean square) in 45 oxide glasses and dense films.", "g_per_cm3": 5.42}, "thermal_conductivity": {"method": "Calculated by the harmonic theory of Allen and Feldman, in r²SCAN+rVV10 without spin, by our plane-wave PAW DFT code. That relaxed the cell's atoms again at its volume, to 0.003 eV/Å, and found its force constants by perturbation theory, at 500 eV and Γ. They were interpolated to 4×4×4 wavevectors, with the long-ranged forces of the Born charges. A mode's diffusivity sums its couplings to the others by the heat flux, and we gave that sum's delta function a Gaussian's standard deviation of 1.2 meV, which is four spacings of the lower half of the modes. The modes have Bose–Einstein statistics, and the structure is frozen at every temperature. Anharmonicity, the long free paths of sound waves, any electrons' heat and a film's interfaces are left out.", "known_error": "It usually reads low, and it failed its check on films. For about 55 bulk oxide glasses at room temperature, it gave a median 0.8 of the measured value, and 0.65 to 1.1 for eight in ten. About a quarter of those were measured as diffusivities, which we multiplied by our own heat capacities. For 19 oxide and nitride films the median was 0.8 too, but that range was 0.5 to 1.6, and it predicted the changes between one laboratory's films no better than assuming none. In–Zn and In–Ga–Zn oxides read 0.45 to 0.75, and no oxide of Hf or Zr could be checked. Other temperatures are nearly unchecked, and the cold values can be much lower still, as Si₃N₄'s was at 100 K.", "at_300_k_w_per_m_k": 0.919, "along_x_y_and_z_at_300_k_w_per_m_k": [0.912, 0.911, 0.935], "by_temperature_w_per_m_k": {"100 K": 0.422, "150 K": 0.608, "200 K": 0.746, "250 K": 0.847, "300 K": 0.919, "400 K": 1.01, "500 K": 1.06, "600 K": 1.09}}, "dielectric_response": {"method": "Perturbation theory in r²SCAN+rVV10 by our DFT code, on a shifted 2×2×2 mesh, with the ions' part from the harmonic modes at Γ. One soft mode can dominate that part in a cell.", "known_error": "These weren't themselves checked against measurements. In 356 oxide cells both constants were a median 2% above those of a method in VASP, whose static constant erred by about 25% against measured oxides. That one was 1.6 to 1.8 times too high for five of nine films with much La or Zr, and only 0.4 to 0.6 of the four highest measured constants, those of Nb₂O₅, SrTa₂O₆, LaLuO₃ and a bismuth borate.", "electronic_dielectric_constant": 5.33, "static_dielectric_constant": 21.2, "mean_born_charges_e": {"Al": 2.87, "Hf": 4.74, "N": -3.12, "O": -2.56, "Y": 3.85, "Zr": 4.81}}, "run_times": ["r²SCAN+rVV10 relaxation, perturbation theory with a field and Allen–Feldman sums in our DFT code (101 atoms): 555 s on 16 vCPUs (AMD EPYC)."]}